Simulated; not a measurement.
{"formula": "Sr3In2Al2", "space_group": "Immm", "property": "electric field gradients and quadrupole couplings", "method": {"name": "r²SCAN", "program": "dft", "known_error": "In our tests on 74 crystals, 83 quadrupole couplings of various elements lay typically 10% from the measured ones, and within 25% four times in five, though small ones can be far off."}, "notes": ["The gradients are for atoms at rest. Vzz is the tensor's principal value of largest size. A coupling is the size of eQVzz/h, for the isotope's tabulated quadrupole moment Q (Stone, IAEA, INDC(NDS)-0833, 2021). A site's number counts its element's sites in the structure's order.", "Spin–orbit coupling is left out, which can move the gradients at and beside In. In our tests it moved some heavy elements' by next to nothing, and Bi's in Bi₂Se₃ by over half."], "caution": "Some of these results are doubtful; see the notes after them.", "structure": {"cell": {"a": 4.774, "b": 4.692, "c": 20.385}, "sites": [["Sr", "2a", 0, 0, 0], ["Sr", "4j", 0.5, 0, 0.3154], ["In", "4j", 0.5, 0, 0.1355], ["Al", "4i", 0, 0, 0.4368]], "relaxed_in": "r²SCAN", "starting_structure": "a calculated one from the Alexandria database"}, "values": {"sites": {"Sr1": {"Vzz_1e21_V_per_m2": 0.1, "asymmetry": 0.37, "isotope": "87Sr", "quadrupole_coupling_size_MHz": 0.731, "highest_NQR_line_MHz": 0.12}, "Sr2": {"Vzz_1e21_V_per_m2": 0.74, "asymmetry": 0.49, "isotope": "87Sr", "quadrupole_coupling_size_MHz": 5.44, "highest_NQR_line_MHz": 0.889}, "In": {"Vzz_1e21_V_per_m2": 11.1, "asymmetry": 0.39, "isotope": "115In", "quadrupole_coupling_size_MHz": 208, "highest_NQR_line_MHz": 34.2}, "Al": {"Vzz_1e21_V_per_m2": 1.65, "asymmetry": 0.24, "Vzz_axis": "along a", "isotope": "27Al", "quadrupole_coupling_size_MHz": 5.86, "highest_NQR_line_MHz": 1.74}}}, "ground_state": {"method": "r²SCAN", "program": "dft", "energy_above_hull_meV_per_atom": 28, "magnetic_order": "none"}, "notes_on_the_results": {"notes": ["By Löwdin's projections, Al's p orbital along the axis of Vzz holds 0.77 electrons, and the two across it 0.76 each on average. These counts move charge from anions to cations, so they compare only between sites with like neighbours, and to about 0.03 electron. In our tests an imbalance of under 0.2 electron followed the gradient poorly.", "At Sr1, Sr2 and In, a coarser mesh of k-points may change the gradient by up to a quarter, or by 0.04 × 10²¹ V/m² where it is small."]}, "run_times": {"this_property": ["r²SCAN single point with electric field gradients, 2 runs (7 atoms): 5 s (800 k-points) and 19 s (1,728 k-points) on 16 vCPUs.", "r²SCAN single point (7 atoms, 432 k-points): 36 s on 4 vCPUs (Intel Xeon).", "Together these used 8.8 vCPU-minutes."]}}